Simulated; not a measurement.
{"material": "amorphous SiO₂/largely crystalline HfO₂ with an oxide layer of 50% Be and 50% V", "family": "dipole layers between amorphous silica and largely crystalline hafnia", "design": {"dopant": "V", "codopant": "Be", "share": 50}, "added_cations_1e14_per_cm2": {"Be": 3.63, "V": 3.63}, "method": "Learned potentials made this structure. NEP89 quenched the two films, and PET-MAD relaxed them, and then, with every mass set to 25 u, melted the middle of the stack at 5000 K, held it at 3200 K for 4.5 ps, cooled it to 1400 K in 9 ps and then to 100 K, and relaxed it. r²SCAN at 500 eV (PAW, Γ point, dipole correction) then relaxed it for up to 12 steps, towards 0.12 eV/Å. Atoms tagged 0 stayed where the potentials put them, and those tagged 2 moved as one body. The undoped stacks' and crystalline oxides' values were calculated beforehand in the DFT code, with the same PAW files. A threshold shift is the vacuum step of a blank, which is the same stack with a layer of HfO₂, less this stack's.", "check_against_measurements": "This method missed its check: for six elements, differences between mean shifts were 0.32 V off, where 0.25 was allowed and predicting no change gives 0.44. That supports a large change's direction, and not its size. The other quantities are unchecked. No measured shift was compared for Be. No measured shift was compared for V.", "limits": "There is no silicon channel, gate metal or fixed charge, and the layer was put at the interface by hand. The potentials have no explicit long-range electrostatics. PET-MAD's energies favour large dipoles more than r²SCAN's do, so it probably exaggerates differences between layers. The slab's free faces can set its gap. The melt's height is fixed by an assumed volume for each oxide, which the added thickness mostly repeats.", "note": "This is one small glass. Its step scatters from glass to glass by 0.6 to 1.2 V, depending on the layer, so only the mean of many is a prediction. A state's shares are as the DFT code divides it among the atoms, and another division would give other shares.", "zero_of_the_shifts": "The blank only adds HfO₂ to HfO₂, which should shift nothing, yet its vacuum step lies 0.26 ± 0.05 V from that of the stack with no layer, for an unknown cause. So the zero of these shifts is unsure by about that much, and those from the blank were mostly more negative than the measured ones.", "threshold_shift_of_all_cells_V": {"mean": 0.004, "standard_error": 0.084, "cells": 123, "mean_from_the_stack_with_no_layer": 0.261}, "r2SCAN": {"vacuum_step_hafnia_less_silica_eV": -2.55, "slab_gap_eV": 0.627, "highest_filled_state_shares": {"O": 0.93, "Si": 0.05, "Hf": 0.0, "Be": 0.02, "V": 0.0}, "lowest_empty_state_shares": {"O": 0.28, "Si": 0.01, "Hf": 0.01, "Be": 0.0, "V": 0.7}, "threshold_shift_V": 1.534, "largest_force_left_eV_per_angstrom": 0.096, "dopants": {"Be": {"effective_coordination_number": 3.07, "oxygen_bond_angstrom": 1.543, "share_of_its_oxygens_on_Si": 0.67, "share_of_its_oxygens_on_Hf": 0.08}, "V": {"effective_coordination_number": 3.88, "oxygen_bond_angstrom": 1.723, "share_of_its_oxygens_on_Si": 0.38, "share_of_its_oxygens_on_Hf": 0.44}}, "Si_O_Si_bridges": 41, "oxygens_on_one_Si": 14, "O_O_bonds": 0}, "structure_from_the_learned_potentials": {"cell_angstrom": [10.5, 10.5, 29.0], "elements": "O Si O O O Si Si Si Si O O Si O O O O Si O O O O O O Si O Si O O O O O Si O O O O Si O O Si O O Si O Si Si O O O Si Si Si Si O Si Si O Si O O O Si Si O O O O O O O O O O Hf O O O Hf Hf Hf O O O Hf O O O O Hf Hf Hf Hf O Hf Hf O O O O O Hf Hf O O O Hf Hf Hf O O O O O O O Hf O O O O O O O Hf O O Hf Hf Hf O O Hf O O O O Hf O O O O O O Hf Be O Be O V V V O O O O O O O V O O O O Be O Be", "tags": "1001110111111100000110001101011101111010101110000101000111010000011100012222111221212111111121221122212122212222111211122112121221112211221122121111111111111111111111", "positions_angstrom": [[3.438, 8.094, 11.535], [4.524, 10.298, 5.949], [1.972, 4.996, 6.495], [3.114, 10.22, 10.05], [2.35, 2.425, 15.21], [4.469, 2.761, 12.281], [3.104, 3.962, 7.065], [8.956, 8.462, 14.908], [4.831, 7.604, 10.859], [1.061, 8.477, 10.321], [1.531, 6.06, 13.278], [1.004, 10.154, 13.846], [4.699, 4.078, 13.37], [7.463, 2.433, 9.986], [4.598, 0.019, 7.587], [3.506, 0.895, 5.286], [0.924, 6.164, 6.96], [7.426, 4.479, 6.342], [9.435, 8.549, 8.659], [9.382, 6.956, 10.468], [5.433, 3.824, 16.028], [1.912, 10.171, 6.89], [0.801, 6.593, 8.529], [9.848, 1.529, 6.293], [10.193, 9.268, 14.206], [8.791, 5.766, 11.344], [3.828, 8.836, 5.725], [10.132, 4.912, 11.626], [4.62, 3.964, 6.398], [3.047, 2.153, 12.614], [4.514, 6.119, 10.284], [10.455, 7.637, 9.477], [3.237, 8.404, 8.243], [5.658, 1.777, 12.697], [0.876, 3.486, 13.1], [5.726, 9.201, 16.295], [2.312, 9.168, 11.067], [7.57, 10.186, 7.542], [8.916, 2.593, 14.041], [2.565, 8.672, 6.769], [9.642, 2.033, 11.506], [9.697, 3.078, 6.7], [1.125, 4.862, 12.191], [5.966, 7.53, 12.035], [6.951, 7.108, 13.246], [2.15, 1.126, 6.168], [9.974, 0.565, 7.606], [9.91, 5.659, 6.576], [6.497, 2.114, 6.929], [3.648, 4.747, 10.124], [7.138, 0.727, 6.358], [10.04, 2.36, 12.964], [8.919, 4.444, 7.048], [8.658, 4.427, 8.666], [4.135, 9.626, 8.872], [7.374, 3.93, 9.544], [5.247, 8.745, 9.738], [9.825, 5.783, 16.348], [6.092, 4.233, 8.544], [1.747, 9.712, 12.498], [2.488, 2.455, 7.064], [8.942, 10.105, 8.424], [6.124, 3.7, 7.001], [1.508, 7.546, 6.286], [8.492, 1.073, 5.514], [7.493, 4.994, 10.78], [8.773, 0.158, 9.895], [8.244, 6.293, 12.766], [3.309, 4.565, 8.53], [6.03, 0.002, 5.413], [0.724, 1.404, 5.436], [4.474, 3.513, 10.828], [3.579, 2.78, 21.897], [5.329, 3.896, 22.178], [0.082, 5.306, 21.696], [5.323, 5.267, 23.647], [1.744, 6.678, 19.538], [6.973, 0.422, 19.645], [7.112, 5.448, 19.549], [7.082, 1.313, 23.287], [7.08, 0.057, 21.705], [8.66, 1.432, 19.429], [1.828, 0.017, 23.659], [5.261, 2.936, 18.178], [7.077, 8.03, 21.888], [9.417, 6.946, 15.277], [1.871, 9.382, 19.982], [7.138, 9.456, 18.29], [1.938, 8.132, 18.165], [3.542, 0.204, 19.579], [0.017, 5.498, 19.611], [1.828, 2.867, 18.511], [3.568, 5.307, 21.696], [9.017, 2.956, 17.913], [8.833, 3.895, 22.181], [8.826, 5.27, 23.648], [3.318, 1.504, 17.591], [5.264, 9.411, 20.02], [8.835, 0.018, 23.657], [5.33, 0.018, 23.661], [5.327, 9.148, 22.188], [3.609, 5.533, 19.556], [3.576, 0.056, 21.704], [6.213, 1.082, 17.536], [0.082, 2.78, 21.898], [3.573, 6.558, 23.281], [1.83, 3.898, 22.184], [0.064, 0.256, 19.522], [0.081, 0.058, 21.7], [0.076, 8.032, 21.891], [5.333, 2.46, 23.707], [1.822, 7.71, 23.711], [5.185, 1.53, 19.717], [0.779, 5.174, 15.757], [3.553, 9.374, 18.039], [3.581, 1.311, 23.287], [1.814, 7.601, 15.923], [5.272, 4.18, 19.968], [0.285, 4.12, 18.152], [1.832, 2.46, 23.715], [5.327, 7.708, 23.709], [7.622, 8.402, 13.978], [6.162, 6.19, 14.386], [7.074, 6.561, 23.277], [3.712, 6.888, 17.972], [7.072, 5.306, 21.692], [5.347, 8.075, 18.38], [8.828, 9.148, 22.184], [0.082, 1.309, 23.288], [0.271, 1.629, 18.032], [3.514, 5.608, 15.296], [8.786, 8.178, 18.412], [7.084, 2.781, 21.894], [8.823, 7.71, 23.708], [8.878, 9.448, 20.06], [8.842, 6.72, 19.84], [1.825, 9.148, 22.185], [3.575, 8.031, 21.897], [5.36, 6.673, 19.863], [1.921, 1.423, 19.905], [1.826, 5.268, 23.658], [8.831, 2.461, 23.714], [10.215, 6.66, 17.704], [0.076, 6.562, 23.281], [1.936, 2.359, 13.592], [0.128, 9.211, 18.154], [8.587, 1.528, 10.486], [0.632, 1.229, 13.611], [5.052, 4.884, 14.811], [3.058, 1.059, 15.813], [6.887, 10.342, 16.455], [4.506, 0.933, 15.03], [8.51, 1.678, 16.549], [7.053, 3.762, 18.289], [2.006, 10.262, 15.167], [7.02, 0.688, 14.852], [8.822, 4.598, 16.589], [7.069, 6.92, 18.017], [1.918, 6.209, 15.017], [1.864, 4.182, 20.1], [8.881, 4.191, 20.001], [2.251, 4.841, 11.038], [8.486, 9.182, 16.302], [5.752, 1.106, 14.022], [3.528, 4.048, 18.11], [8.225, 1.783, 15.084]]}, "structure_after_r2SCAN": {"cell_angstrom": [10.5, 10.5, 29.0], "elements": "O Si O O O Si Si Si Si O O Si O O O O Si O O O O O O Si O Si O O O O O Si O O O O Si O O Si O O Si O Si Si O O O Si Si Si Si O Si Si O Si O O O Si Si O O O O O O O O O O Hf O O O Hf Hf Hf O O O Hf O O O O Hf Hf Hf Hf O Hf Hf O O O O O Hf Hf O O O Hf Hf Hf O O O O O O O Hf O O O O O O O Hf O O Hf Hf Hf O O Hf O O O O Hf O O O O O O Hf Be O Be O V V V O O O O O O O V O O O O Be O Be", "tags": "1001110111111100000110001101011101111010101110000101000111010000011100012222111221212111111121221122212122212222111211122112121221112211221122121111111111111111111111", "positions_angstrom": [[3.448, 8.126, 11.5], [4.524, 10.298, 5.949], [1.972, 4.996, 6.495], [3.122, 10.26, 10.017], [2.43, 2.573, 15.114], [4.548, 2.823, 12.146], [3.104, 3.962, 7.065], [9.004, 8.649, 14.67], [4.838, 7.641, 10.814], [1.07, 8.502, 10.323], [1.491, 6.259, 13.055], [1.057, 10.335, 13.73], [4.901, 4.181, 13.172], [7.485, 2.472, 10.049], [4.598, 0.019, 7.587], [3.506, 0.895, 5.286], [0.924, 6.164, 6.96], [7.426, 4.479, 6.342], [9.435, 8.549, 8.659], [9.41, 7.008, 10.482], [5.513, 3.948, 15.825], [1.912, 10.171, 6.89], [0.801, 6.593, 8.529], [9.848, 1.529, 6.293], [10.22, 9.475, 13.994], [8.78, 5.797, 11.287], [3.828, 8.836, 5.725], [10.118, 4.912, 11.519], [4.62, 3.964, 6.398], [3.128, 2.297, 12.587], [4.548, 6.164, 10.229], [10.474, 7.661, 9.465], [3.237, 8.404, 8.243], [5.712, 1.794, 12.482], [0.947, 3.636, 13.003], [5.81, 9.391, 16.035], [2.334, 9.212, 11.022], [7.57, 10.186, 7.542], [8.931, 2.795, 13.764], [2.565, 8.672, 6.769], [9.831, 2.091, 11.313], [9.697, 3.078, 6.7], [1.126, 4.98, 12.048], [5.968, 7.553, 11.979], [7.002, 7.203, 13.149], [2.15, 1.126, 6.168], [9.974, 0.565, 7.606], [9.91, 5.659, 6.576], [6.497, 2.114, 6.929], [3.686, 4.804, 10.069], [7.138, 0.727, 6.358], [10.125, 2.51, 12.775], [8.919, 4.444, 7.048], [8.658, 4.427, 8.666], [4.135, 9.626, 8.872], [7.372, 3.946, 9.538], [5.267, 8.781, 9.719], [9.903, 5.998, 16.086], [6.092, 4.233, 8.544], [1.841, 9.854, 12.432], [2.488, 2.455, 7.064], [8.942, 10.105, 8.424], [6.124, 3.7, 7.001], [1.508, 7.546, 6.286], [8.492, 1.073, 5.514], [7.464, 5.056, 10.74], [8.762, 0.171, 9.888], [8.261, 6.317, 12.725], [3.309, 4.565, 8.53], [6.03, 0.002, 5.413], [0.724, 1.404, 5.436], [4.511, 3.55, 10.705], [3.682, 3.061, 21.589], [5.432, 4.177, 21.871], [0.185, 5.588, 21.389], [5.426, 5.548, 23.34], [1.836, 6.948, 19.225], [7.081, 0.693, 19.354], [7.214, 5.707, 19.246], [7.185, 1.594, 22.98], [7.183, 0.338, 21.398], [8.775, 1.691, 19.147], [1.931, 0.298, 23.352], [5.359, 3.182, 17.927], [7.18, 8.312, 21.581], [9.504, 7.152, 15.019], [1.981, 9.649, 19.671], [7.239, 9.702, 18.027], [2.041, 8.392, 17.849], [3.65, 0.47, 19.279], [0.116, 5.756, 19.308], [1.929, 3.125, 18.226], [3.67, 5.588, 21.389], [9.115, 3.186, 17.612], [8.936, 4.176, 21.874], [8.929, 5.551, 23.341], [3.465, 1.733, 17.404], [5.354, 9.675, 19.711], [8.938, 0.299, 23.35], [5.433, 0.299, 23.354], [5.43, 9.429, 21.881], [3.698, 5.802, 19.251], [3.679, 0.337, 21.397], [6.283, 1.3, 17.261], [0.185, 3.061, 21.591], [3.676, 6.839, 22.974], [1.933, 4.179, 21.877], [0.177, 0.51, 19.216], [0.184, 0.339, 21.393], [0.178, 8.313, 21.584], [5.436, 2.741, 23.4], [1.925, 7.992, 23.404], [5.305, 1.79, 19.47], [0.846, 5.368, 15.505], [3.638, 9.645, 17.712], [3.684, 1.592, 22.98], [1.896, 7.787, 15.634], [5.368, 4.455, 19.677], [0.377, 4.359, 17.859], [1.935, 2.741, 23.407], [5.43, 7.989, 23.402], [7.661, 8.558, 13.765], [6.221, 6.353, 14.35], [7.177, 6.842, 22.97], [3.809, 7.148, 17.671], [7.175, 5.587, 21.385], [5.445, 8.322, 18.088], [8.93, 9.429, 21.877], [0.184, 1.59, 22.981], [0.391, 1.863, 17.726], [3.548, 5.691, 15.0], [8.891, 8.436, 18.126], [7.186, 3.062, 21.586], [8.926, 7.991, 23.401], [8.989, 9.715, 19.76], [8.943, 6.984, 19.554], [1.928, 9.429, 21.877], [3.678, 8.312, 21.59], [5.456, 6.934, 19.561], [2.016, 1.695, 19.63], [1.929, 5.549, 23.351], [8.934, 2.742, 23.407], [10.298, 6.89, 17.422], [0.178, 6.843, 22.974], [1.99, 2.523, 13.513], [0.233, 9.458, 17.854], [8.657, 1.567, 10.427], [0.69, 1.406, 13.519], [5.134, 5.008, 14.61], [3.15, 1.192, 15.673], [6.961, 10.538, 16.212], [4.564, 1.036, 14.828], [8.606, 1.885, 16.28], [7.157, 3.981, 18.035], [2.035, 10.435, 15.074], [7.114, 0.855, 14.608], [8.881, 4.828, 16.319], [7.168, 7.167, 17.729], [1.982, 6.384, 14.75], [1.956, 4.458, 19.795], [8.987, 4.458, 19.705], [2.293, 4.92, 10.964], [8.556, 9.376, 16.061], [5.803, 1.163, 13.812], [3.626, 4.3, 17.832], [8.29, 1.97, 14.822]]}, "run_times": ["melt and quench of 2 cells with the learned potential PET-MAD, 64 runs (166 atoms): 1,975 to 5,824 s each on 4 vCPUs (AMD EPYC, Intel Xeon).", "r²SCAN relaxation, 127 runs (166 atoms): 112 to 1,187 s each on 16 vCPUs (AMD EPYC, Intel Xeon).", "HSE06 single point, 4 runs (166 atoms): 580 to 856 s each on 16 vCPUs (AMD EPYC, Intel Xeon)."]}